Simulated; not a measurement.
{"formula": "KSbF6", "space_group": "P4_2/mcm", "property": "large polarons", "method": {"name": "r²SCAN, by Fröhlich's model and Feynman's solution of it, from the band masses, the Born charges and the vibrations at Γ", "program": "dft", "known_error": "In our tests on six simple semiconductors and halides, the electrons' coupling lay within 20% of the value that follows from measurements in five (listed by Devreese, arXiv:cond-mat/0004497) and was half of it in CuCl (whose measured phonon we took from memory), and holes, edges of d or f bands and compounds of Pb, Bi or Po weren't tested."}, "notes": ["Spin–orbit coupling is left out. Where an edge is made of the levels of Sb, other than s levels, it can change that carrier's mass severalfold, and the other values change with the mass.", "Masses are in electron masses, at the polar phonons' energy from each band edge, and α is the Fröhlich coupling. The model leaves out short-range forces, which can trap a carrier whatever its α.", "The remaining notes are on the crystal's structure and ground state.", "The gap of a halide in r²SCAN is typically 25 to 35% too narrow, by our tests."], "caution": "Some of these results are doubtful; see the notes after them.", "values": {"electron_frohlich_coupling": null, "electron_polaron_binding_meV": null, "electron_polaron_mass_m_e": null, "hole_frohlich_coupling": null, "hole_polaron_binding_meV": null, "hole_polaron_mass_m_e": null, "mean_longitudinal_polar_phonon_meV": null}, "structure": {"cell": {"a": 5.231, "c": 9.71}, "sites": [["K", "2b", 0, 0, 0.25], ["Sb", "2c", 0.5, 0.5, 0], ["F", "4i", 0.243, 0.243, 0], ["F", "8o", 0.3181, 0.3181, 0.3632]], "relaxed_in": "r²SCAN", "starting_structure": "a calculated one from the Materials Project"}, "ground_state": {"method": "r²SCAN", "program": "dft", "energy_above_hull_meV_per_atom": 0, "magnetic_order": "none"}, "notes_on_the_results": {"notes": ["A vibration at Γ is too near zero to tell whether the crystal would distort. It lies at 28i cm⁻¹, and its kinetic energy is 100% F.", "ε∞ is 1.89. What follows is for the undistorted crystal, and leaves out any vibration that stays imaginary with the long wave's own field. By the others, 1/ε∞ − 1/ε₀, as a mean over directions, is 0.358. The longitudinal polar modes that screen most lie between 5 and 85 meV. One mean stands for them only roughly. Of all this, only ε∞ counts as a value.", "Electrons, at Γ: the conductivity mass is 0.89, and α uses ⟨√m⟩² = 0.89. Summed over the polar modes, α is 8.89, and with a mean phonon of 24 meV the length √(ħ/2mω) is 13.4 Å. The polaron is bound by 270 meV, and its mass is 53. The polaron's binding and mass are unsure, since so strongly coupled a carrier may well trap itself and hop, which a large polaron's model doesn't describe. None of these numbers for the electrons counts as a value, since the crystal may distort.", "Holes, at Γ: the conductivity mass is 6.7, and α uses ⟨√m⟩² = 6.7. Summed over the polar modes, α is 24.43, and with a mean phonon of 24 meV the length √(ħ/2mω) is 4.9 Å. The polaron is bound by 1580 meV, and its mass is 44000. The polaron's binding and mass are unsure, since so strongly coupled a carrier may well trap itself and hop, which a large polaron's model doesn't describe. None of these numbers for the holes counts as a value, since the crystal may distort, and since in r²SCAN another valley at X, or a flat stretch of the band, lies within 0.05 eV of their edge, and the model leaves that out."]}, "run_times": {"this_property": ["r²SCAN DFPT Γ-point phonons, permittivity and Born charges with their ground state (16 atoms, 36 k-points, further k-points of its own for the field's response): 22 s on 16 vCPUs (AMD EPYC).", "r²SCAN single point with band energies, 4 runs (16 atoms, 36 k-points): from 8 s (bands at 11 k-points) to 18 s (bands at 49 k-points) on 4 vCPUs (AMD EPYC), summing to 44 s.", "Together these used 8.8 vCPU-minutes."]}}